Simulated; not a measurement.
{"material": "amorphous SiO₂/largely crystalline HfO₂ with an oxide layer of 75% Al and 25% Sn", "family": "dipole layers between amorphous silica and largely crystalline hafnia", "design": {"dopant": "Sn", "codopant": "Al", "share": 75}, "added_cations_1e14_per_cm2": {"Al": 5.44, "Sn": 1.81}, "method": "Learned potentials made this structure. NEP89 quenched the two films, and PET-MAD relaxed them, and then, with every mass set to 25 u, melted the middle of the stack at 5000 K, held it at 3200 K for 4.5 ps, cooled it to 1400 K in 9 ps and then to 100 K, and relaxed it. r²SCAN at 500 eV (PAW, Γ point, dipole correction) then relaxed it for up to 12 steps, towards 0.12 eV/Å. Atoms tagged 0 stayed where the potentials put them, and those tagged 2 moved as one body. The undoped stacks' and crystalline oxides' values were calculated beforehand in the DFT code, with the same PAW files. A threshold shift is the vacuum step of a blank, which is the same stack with a layer of HfO₂, less this stack's.", "check_against_measurements": "This method missed its check: for six elements, differences between mean shifts were 0.32 V off, where 0.25 was allowed and predicting no change gives 0.44. That supports a large change's direction, and not its size. The other quantities are unchecked. Measured with Al alone, in other stacks: +40 mV for each 10¹⁴/cm² (Suarez-Segovia et al., IEEE Electron Device Letters), and +0.12 V for 0.56 nm of its oxide (Zheng et al., IEEE Transactions on Electron Devices, 2022). No measured shift was compared for Sn.", "limits": "There is no silicon channel, gate metal or fixed charge, and the layer was put at the interface by hand. The potentials have no explicit long-range electrostatics. PET-MAD's energies favour large dipoles more than r²SCAN's do, so it probably exaggerates differences between layers. The slab's free faces can set its gap. The melt's height is fixed by an assumed volume for each oxide, which the added thickness mostly repeats.", "note": "This is one small glass. Its step scatters from glass to glass by 0.6 to 1.2 V, depending on the layer, so only the mean of many is a prediction. A state's shares are as the DFT code divides it among the atoms, and another division would give other shares.", "zero_of_the_shifts": "The blank only adds HfO₂ to HfO₂, which should shift nothing, yet its vacuum step lies 0.26 ± 0.05 V from that of the stack with no layer, for an unknown cause. So the zero of these shifts is unsure by about that much, and those from the blank were mostly more negative than the measured ones. This layer's mean shift is negative from the blank and positive from the stack with no layer, so the calculation doesn't show which way it moves a threshold.", "threshold_shift_of_all_cells_V": {"mean": -0.05, "standard_error": 0.076, "cells": 117, "mean_from_the_stack_with_no_layer": 0.253}, "r2SCAN": {"vacuum_step_hafnia_less_silica_eV": 0.462, "slab_gap_eV": 0.953, "highest_filled_state_shares": {"Si": 0.0, "O": 0.95, "Hf": 0.05, "Al": 0.0, "Sn": 0.0}, "lowest_empty_state_shares": {"Si": 0.05, "O": 0.54, "Hf": 0.01, "Al": 0.01, "Sn": 0.39}, "threshold_shift_V": -1.622, "largest_force_left_eV_per_angstrom": 0.094, "dopants": {"Al": {"effective_coordination_number": 3.85, "oxygen_bond_angstrom": 1.758, "share_of_its_oxygens_on_Si": 0.45, "share_of_its_oxygens_on_Hf": 0.45}, "Sn": {"effective_coordination_number": 4.24, "oxygen_bond_angstrom": 1.982, "share_of_its_oxygens_on_Si": 0.44, "share_of_its_oxygens_on_Hf": 0.44}}, "Si_O_Si_bridges": 41, "oxygens_on_one_Si": 14, "O_O_bonds": 0}, "structure_from_the_learned_potentials": {"cell_angstrom": [10.5, 10.5, 29.0], "elements": "Si Si O O Si O Si O Si Si O O O O O O Si O O Si O O Si O O O O O Si O O O O Si O O Si Si O O Si O Si Si O O Si Si O O O O O O Si O O O O O O O Si O O Si O Si Si O O Si O O O O O O Hf O Hf O O O Hf O O O O O O O Hf O O Hf O O O Hf O Hf Hf Hf Hf O Hf O Hf Hf O Hf O O O O O Hf O O Hf Hf O O Hf Hf O O O O O O O O O Hf Hf O O O Hf O Hf Hf O Al Al Al Al O Sn O O O O O O O O Al O O O Al Sn", "tags": "010100001110000111011110010011111110011000011100010101100011100111101110222111122111211111221222111121221221211221212112212121111211122211211112111111111111111111111", "positions_angstrom": [[4.026, 0.804, 6.134], [9.211, 3.535, 10.618], [7.85, 9.579, 5.288], [8.435, 7.67, 12.019], [6.425, 9.243, 6.046], [7.815, 1.216, 8.502], [9.622, 6.257, 5.963], [5.628, 2.714, 8.781], [6.504, 6.469, 9.135], [0.27, 0.81, 15.122], [2.902, 6.131, 11.69], [0.784, 2.546, 5.443], [5.471, 4.987, 5.494], [0.204, 5.222, 5.263], [9.85, 6.064, 7.582], [5.584, 5.282, 9.68], [6.792, 1.922, 9.556], [2.221, 9.798, 9.423], [6.724, 6.075, 7.555], [4.773, 4.063, 9.036], [9.987, 4.179, 9.352], [3.229, 2.106, 11.909], [1.464, 5.552, 11.203], [9.876, 7.841, 5.616], [8.093, 5.905, 5.454], [5.776, 7.857, 9.729], [2.8, 4.302, 5.382], [1.184, 4.244, 7.456], [8.078, 6.105, 11.517], [6.045, 0.736, 10.402], [1.303, 6.023, 9.616], [2.068, 1.882, 9.45], [5.203, 4.155, 16.982], [2.528, 2.856, 10.67], [3.607, 3.856, 10.071], [3.598, 0.368, 7.667], [8.024, 10.09, 8.411], [3.16, 7.376, 12.68], [6.687, 5.848, 12.25], [4.524, 2.376, 5.978], [1.084, 0.961, 5.746], [5.212, 10.276, 5.661], [9.383, 9.387, 5.858], [10.391, 0.986, 12.228], [8.952, 4.757, 11.687], [0.231, 1.576, 13.677], [1.238, 4.073, 5.844], [2.177, 0.593, 8.456], [4.113, 4.438, 7.635], [6.888, 7.908, 14.844], [6.049, 7.687, 5.647], [6.42, 9.584, 12.816], [2.629, 0.649, 5.265], [8.2, 9.414, 9.904], [5.517, 5.399, 13.237], [6.734, 9.429, 7.648], [9.28, 9.691, 7.463], [1.032, 0.646, 7.334], [7.685, 3.015, 10.321], [1.422, 3.917, 11.239], [0.472, 6.194, 12.268], [10.432, 10.447, 5.165], [4.257, 4.004, 6.077], [4.95, 3.975, 12.744], [2.152, 7.662, 13.977], [1.777, 9.434, 10.923], [0.506, 8.47, 10.765], [0.467, 5.274, 8.476], [4.071, 2.639, 13.202], [7.93, 6.375, 9.908], [4.271, 9.134, 14.795], [6.55, 6.152, 5.961], [5.482, 9.792, 23.024], [7.948, 8.373, 21.681], [2.933, 9.916, 23.137], [9.292, 10.22, 12.291], [1.441, 10.24, 15.173], [0.081, 1.061, 21.087], [8.302, 8.952, 14.065], [10.456, 9.944, 23.18], [9.784, 1.37, 22.827], [10.447, 10.014, 18.907], [0.218, 8.386, 21.144], [4.926, 1.392, 13.735], [9.551, 4.707, 22.694], [8.417, 8.456, 17.853], [9.568, 2.749, 19.178], [9.262, 6.608, 19.99], [9.245, 0.105, 15.091], [0.158, 4.636, 21.03], [3.044, 6.574, 23.064], [7.972, 4.521, 21.51], [3.582, 1.459, 18.959], [0.548, 3.032, 22.973], [8.417, 6.399, 23.155], [6.704, 9.978, 21.454], [7.455, 10.242, 19.618], [3.111, 3.22, 14.352], [5.244, 8.521, 20.723], [0.689, 3.055, 17.874], [5.512, 1.317, 21.218], [4.036, 8.689, 18.961], [4.187, 8.256, 22.575], [1.877, 3.028, 21.448], [5.149, 7.328, 15.599], [2.7, 8.283, 21.161], [1.589, 9.979, 21.53], [3.003, 2.118, 17.166], [4.239, 1.07, 22.828], [9.144, 0.816, 19.354], [1.447, 6.89, 19.392], [9.609, 8.048, 22.732], [0.357, 6.459, 23.036], [5.569, 8.118, 17.364], [2.778, 4.821, 21.22], [6.916, 6.077, 19.62], [5.765, 1.76, 23.835], [2.237, 6.52, 17.57], [2.884, 8.396, 16.987], [8.635, 2.979, 23.536], [6.913, 6.348, 21.637], [8.748, 4.792, 19.425], [8.023, 0.889, 22.106], [0.19, 1.864, 16.338], [4.307, 4.957, 22.729], [5.341, 4.876, 19.04], [3.57, 6.006, 15.966], [5.009, 10.41, 18.421], [10.0, 4.742, 17.784], [3.463, 3.034, 22.898], [5.376, 4.968, 21.107], [0.506, 5.49, 15.149], [9.849, 7.897, 14.31], [5.536, 6.786, 23.011], [2.717, 1.165, 21.306], [1.67, 6.483, 21.466], [3.44, 3.864, 16.165], [8.141, 0.884, 17.53], [5.995, 4.312, 23.515], [0.308, 7.254, 17.142], [10.115, 8.013, 18.902], [8.192, 5.883, 16.184], [6.924, 9.646, 17.684], [6.824, 2.826, 22.596], [1.24, 0.282, 11.655], [9.896, 5.902, 16.407], [9.41, 8.855, 11.144], [2.566, 8.982, 15.343], [5.465, 10.34, 14.218], [6.731, 10.459, 15.491], [6.315, 9.358, 10.885], [1.766, 2.524, 19.446], [4.587, 6.838, 13.315], [4.497, 3.119, 19.434], [3.052, 8.745, 11.755], [9.881, 2.173, 11.254], [7.673, 2.762, 15.274], [3.994, 6.472, 18.76], [2.672, 10.061, 19.454], [0.543, 6.684, 13.935], [7.232, 4.015, 18.314], [5.906, 5.365, 14.802], [2.014, 4.515, 17.41], [8.004, 1.191, 15.832], [7.098, 4.305, 16.277]]}, "structure_after_r2SCAN": {"cell_angstrom": [10.5, 10.5, 29.0], "elements": "Si Si O O Si O Si O Si Si O O O O O O Si O O Si O O Si O O O O O Si O O O O Si O O Si Si O O Si O Si Si O O Si Si O O O O O O Si O O O O O O O Si O O Si O Si Si O O Si O O O O O O Hf O Hf O O O Hf O O O O O O O Hf O O Hf O O O Hf O Hf Hf Hf Hf O Hf O Hf Hf O Hf O O O O O Hf O O Hf Hf O O Hf Hf O O O O O O O O O Hf Hf O O O Hf O Hf Hf O Al Al Al Al O Sn O O O O O O O O Al O O O Al Sn", "tags": "010100001110000111011110010011111110011000011100010101100011100111101110222111122111211111221222111121221221211221212112212121111211122211211112111111111111111111111", "positions_angstrom": [[4.026, 0.804, 6.134], [9.209, 3.525, 10.622], [7.85, 9.579, 5.288], [8.397, 7.643, 11.986], [6.425, 9.243, 6.046], [7.815, 1.216, 8.502], [9.622, 6.257, 5.963], [5.628, 2.714, 8.781], [6.51, 6.451, 9.137], [0.214, 0.731, 15.084], [2.891, 6.129, 11.633], [0.784, 2.546, 5.443], [5.471, 4.987, 5.494], [0.204, 5.222, 5.263], [9.85, 6.064, 7.582], [5.578, 5.272, 9.673], [6.791, 1.918, 9.557], [2.224, 9.805, 9.425], [6.724, 6.075, 7.555], [4.768, 4.056, 9.037], [9.986, 4.186, 9.358], [3.245, 2.044, 11.828], [1.458, 5.539, 11.175], [9.876, 7.841, 5.616], [8.093, 5.905, 5.454], [5.798, 7.849, 9.7], [2.8, 4.302, 5.382], [1.184, 4.244, 7.456], [8.062, 6.074, 11.508], [6.066, 0.712, 10.39], [1.323, 6.018, 9.589], [2.039, 1.894, 9.416], [5.128, 4.055, 16.894], [2.517, 2.846, 10.645], [3.583, 3.857, 10.045], [3.598, 0.368, 7.667], [8.024, 10.09, 8.411], [3.141, 7.352, 12.649], [6.656, 5.808, 12.202], [4.524, 2.376, 5.978], [1.084, 0.961, 5.746], [5.212, 10.276, 5.661], [9.383, 9.387, 5.858], [10.356, 0.964, 12.216], [8.94, 4.731, 11.701], [0.18, 1.551, 13.666], [1.238, 4.073, 5.844], [2.177, 0.593, 8.456], [4.113, 4.438, 7.635], [6.816, 7.796, 14.798], [6.049, 7.687, 5.647], [6.402, 9.518, 12.791], [2.629, 0.649, 5.265], [8.198, 9.396, 9.893], [5.485, 5.339, 13.182], [6.734, 9.429, 7.648], [9.28, 9.691, 7.463], [1.032, 0.646, 7.334], [7.681, 3.017, 10.312], [1.423, 3.905, 11.23], [0.448, 6.189, 12.209], [10.432, 10.447, 5.165], [4.257, 4.004, 6.077], [4.939, 3.91, 12.663], [2.116, 7.602, 13.93], [1.761, 9.426, 10.92], [0.492, 8.464, 10.74], [0.467, 5.274, 8.476], [4.078, 2.564, 13.134], [7.935, 6.325, 9.893], [4.217, 9.062, 14.732], [6.55, 6.152, 5.961], [5.364, 9.636, 22.959], [7.83, 8.217, 21.616], [2.814, 9.76, 23.072], [9.26, 10.208, 12.261], [1.394, 10.169, 15.097], [-0.022, 0.937, 21.029], [8.23, 8.86, 14.076], [10.337, 9.787, 23.115], [9.666, 1.213, 22.762], [10.343, 9.882, 18.872], [0.101, 8.227, 21.078], [4.936, 1.314, 13.649], [9.433, 4.55, 22.629], [8.346, 8.31, 17.749], [9.462, 2.618, 19.142], [9.179, 6.475, 19.901], [9.199, 0.025, 15.053], [0.034, 4.485, 20.956], [2.926, 6.417, 23.0], [7.854, 4.365, 21.445], [3.517, 1.305, 18.897], [0.43, 2.876, 22.909], [8.299, 6.243, 23.09], [6.586, 9.821, 21.389], [7.373, 10.069, 19.562], [3.095, 3.116, 14.27], [5.132, 8.368, 20.664], [0.572, 2.947, 17.854], [5.394, 1.161, 21.153], [3.933, 8.544, 18.924], [4.069, 8.099, 22.51], [1.759, 2.872, 21.383], [5.059, 7.216, 15.566], [2.582, 8.126, 21.096], [1.47, 9.823, 21.466], [3.02, 1.947, 17.075], [4.121, 0.913, 22.763], [9.043, 0.675, 19.331], [1.374, 6.766, 19.307], [9.491, 7.892, 22.667], [0.239, 6.303, 22.971], [5.504, 7.97, 17.319], [2.659, 4.664, 21.156], [6.822, 5.933, 19.556], [5.647, 1.603, 23.771], [2.156, 6.378, 17.487], [2.829, 8.262, 16.898], [8.516, 2.823, 23.471], [6.795, 6.191, 21.573], [8.655, 4.653, 19.386], [7.905, 0.733, 22.041], [0.138, 1.765, 16.312], [4.188, 4.8, 22.664], [5.255, 4.741, 18.968], [3.498, 5.87, 15.886], [4.923, 10.251, 18.376], [9.896, 4.623, 17.724], [3.345, 2.877, 22.834], [5.268, 4.804, 21.035], [0.467, 5.394, 15.057], [9.812, 7.842, 14.246], [5.418, 6.629, 22.947], [2.599, 1.008, 21.242], [1.552, 6.327, 21.402], [3.364, 3.706, 16.116], [8.067, 0.749, 17.494], [5.877, 4.156, 23.451], [0.236, 7.114, 17.063], [10.034, 7.876, 18.83], [8.161, 5.721, 16.015], [6.854, 9.504, 17.64], [6.706, 2.67, 22.531], [1.217, 0.27, 11.646], [9.845, 5.753, 16.324], [9.401, 8.831, 11.16], [2.518, 8.916, 15.294], [5.419, 10.258, 14.185], [6.684, 10.34, 15.446], [6.308, 9.334, 10.87], [1.698, 2.392, 19.364], [4.56, 6.778, 13.257], [4.435, 2.966, 19.326], [3.037, 8.735, 11.74], [9.882, 2.154, 11.222], [7.582, 2.628, 15.218], [3.908, 6.321, 18.677], [2.569, 9.913, 19.383], [0.502, 6.631, 13.893], [7.157, 3.898, 18.22], [5.849, 5.273, 14.742], [1.916, 4.37, 17.327], [7.941, 1.078, 15.808], [7.026, 4.189, 16.203]]}, "run_times": ["melt and quench of 2 cells with the learned potential PET-MAD, 64 runs (165 atoms): 2,051 to 6,573 s each on 4 vCPUs (AMD EPYC, Intel Xeon).", "r²SCAN relaxation, 127 runs (165 atoms): 98 to 1,062 s each on 16 vCPUs (AMD EPYC, Intel Xeon).", "HSE06 single point, 3 runs (165 atoms): 389 to 684 s each on 16 vCPUs (AMD EPYC)."]}